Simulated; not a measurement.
{"material": "amorphous Ge₂₀Sb₁₁Te₃₅.₉Se₃₃.₁", "family": "chalcogenide glasses", "design": {"Ge": 20, "As": 0, "Sb": 11, "Si": 0, "Ga": 0, "chalcogens": {"Te": 52, "Se": 48}}, "nominal_atomic_percent": {"Ge": 20, "Sb": 11, "Te": 35.88, "Se": 33.12}, "method": "A learned potential (a NEP fitted to r²SCAN-D3) cooled 16 melts of about 400 atoms from 1400 K at 0.5 K/ps in LAMMPS. The melts were cooled under 0.1 GPa, which was then released. The densities and neighbours are the potential's, at 300 K, over the 16 that stayed amorphous. The mean coordination counts an atom's neighbours, which lie within 1.18 times the sum of the covalent radii. The neighbours are counted in the same way. The rest are means over small cells, which the potential quenched faster. r²SCAN-D3 in the DFT code relaxed the atoms without spin, in a cell whose volume the potential had set, and HSE06 was run on the result. A gap lies between a cell's highest filled and lowest empty levels at Γ. The gap without tail states leaves about four orbitals per hundred atoms out of each band. The formation energy is from the elements' crystals, with no correction. The quench is many orders of magnitude faster than any real melt's, and the glass has no hydrogen or pores, so a deposited film may be denser or lighter. This composition may crystallise or unmix when it is really melted. In tests r²SCAN-D3 lowered the potential's resting cells by 20 to 75 meV/atom, so the potential's structures are approximate.", "check_against_measurements": {"summary": "This method's density was compared with 44 bulk chalcogenide glasses. It was 5% low on average and 12% low at worst, and a change between any two was off by 4.4% (root mean square). Between like glasses of one series it did no better than keeping the volume of an atom constant. The error follows the composition, for a reason that is unchecked. Ge–As–Se glasses with at most 25% Ge and at least 60% Se were 6 to 10% too light and GeS₂ 12%, while selenides with 33 to 40% Ge were within 2%, glasses with Ga within about 3%, and tellurides 0 to 5% too light. The number density is the same quantity over the known mean mass, so it has the same errors. No deposited film was compared, and nor was any gap, formation energy or coordination number.", "properties": {"density": {"bar": "met", "least_change_taken_as_resolved": "13%"}, "number density": {"bar": "met", "least_change_taken_as_resolved": "13%"}}}, "density_g_per_cm3": {"mean": 4.956, "standard_error": 0.008}, "atoms_per_nm3": {"mean": 29.887, "standard_error": 0.045}, "mean_coordination": {"mean": 2.613, "standard_error": 0.007}, "formation_energy_ev_per_atom": {"mean": -0.073, "standard_error": 0.002}, "r2scan_gap_ev": {"mean": 0.69, "standard_error": 0.07}, "r2scan_gap_without_tail_states_ev": {"mean": 1.254, "standard_error": 0.032}, "hse06_gap_ev": {"mean": 1.021, "standard_error": 0.085}, "hse06_gap_without_tail_states_ev": {"mean": 1.656, "standard_error": 0.041}, "each_glass_density_g_per_cm3": [4.957, 4.901, 4.956, 4.981, 4.96, 4.919, 4.931, 4.934, 4.967, 4.927, 4.964, 4.943, 5.019, 4.954, 4.986, 4.994], "neighbours": {"Ge": {"Ge": {"number": 0.087, "distance_angstrom": 2.543}, "Sb": {"number": 0.017, "distance_angstrom": 2.774}, "Se": {"number": 2.403, "distance_angstrom": 2.403}, "Te": {"number": 1.444, "distance_angstrom": 2.653}}, "Sb": {"Ge": {"number": 0.031, "distance_angstrom": 2.774}, "Sb": {"number": 0.003, "distance_angstrom": 2.889}, "Se": {"number": 1.577, "distance_angstrom": 2.659}, "Te": {"number": 1.631, "distance_angstrom": 2.924}}, "Se": {"Ge": {"number": 1.451, "distance_angstrom": 2.403}, "Sb": {"number": 0.524, "distance_angstrom": 2.659}, "Se": {"number": 0.003, "distance_angstrom": 2.387}, "Te": {"number": 0.071, "distance_angstrom": 2.623}}, "Te": {"Ge": {"number": 0.805, "distance_angstrom": 2.653}, "Sb": {"number": 0.5, "distance_angstrom": 2.924}, "Se": {"number": 0.066, "distance_angstrom": 2.623}, "Te": {"number": 0.823, "distance_angstrom": 2.837}}}, "small_cells": {"asked": 6, "relaxed": 6, "with_hse06": 6, "whose_relaxation_ended_early": 0, "with_crystalline_order": 0}, "run_times": ["a learned potential's quench at 0.5 K/ps in LAMMPS, 4 melts to a run, 4 runs (399 to 401 atoms): 4,671 to 7,175 s each on 4 vCPUs (AMD EPYC, Intel Xeon).", "a learned potential's quench of 6 small cells in LAMMPS (78 atoms): 210 s on 4 vCPUs (AMD EPYC).", "r²SCAN-D3 relaxation, 6 runs (78 to 82 atoms): 235 to 442 s each on 16 vCPUs (Intel Xeon).", "r²SCAN-D3 single point, 6 runs (78 to 82 atoms): 13 to 33 s each on 16 vCPUs (Intel Xeon).", "HSE06 single point, 6 runs (78 to 82 atoms): 53 to 115 s each on 16 vCPUs (Intel Xeon)."]}